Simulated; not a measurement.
{"material": "amorphous In₃₅Sn₃₄Zn₃₁ oxide", "family": "amorphous oxide semiconductors", "design": {"base": "In", "second": "Sn", "second_percent": 34, "third": "Zn", "third_percent": 31, "fourth": null, "fourth_percent": 0}, "nominal_atomic_percent": {"In": 13.92, "O": 60.24, "Sn": 13.52, "Zn": 12.33}, "method": "One cell of this glass, which learned potentials quenched from the melt and DFT then relaxed. One cell's values scatter about the glass's. Springs kept the hot anions from pairing. So fast a quench leaves more disorder than a real glass has, and the composition may really crystallise or unmix. VASP then calculated the cells in r²SCAN+rVV10 at one k-point, without spin. A cell counts as relaxed if no force is over 0.15 eV/Å. A learned potential proposes how the ions follow a strain or a field, and directions in which it slides are pinned. That can leave one cell's modulus a fifth too high. The moduli are Voigt's averages, an upper bound. Neighbours are counted within 1.32 times the cation's usual distance to its three nearest anions, and their means are over the cations. The mean bond length averages each kind of bond's median. The formation energy is from the elements' crystals and molecules, whose runs had their own cutoff and k-meshes, with no correction. The electrons' responses are plain r²SCAN's. ε∞ is from our DFT code, by perturbation theory on a 3×3×3 mesh, with the cells as VASP had relaxed them. The ions' part of κ is VASP's, with Born charges from a finite field at one k-point. The spectrum is VASP's, of independent electrons on a 3×3×3 mesh, with the empty bands raised by HSE06's shift. Tauc's line is fitted where α is 30,000 to 200,000 per cm, and no gap is given where it ends well below the cells' lowest transitions. The index is at 633 nm, from our DFT code's ε∞, with that spectrum's dispersion.", "check_against_measurements": {"summary": "Against measurements on dense films and bulk glasses of oxides and oxynitrides, this method's mean error, and its root-mean-square error in a change, were: density 1% low and 5% (45 cases); Young's modulus 18% low and 21% (29 cases); index 1% high and 3% (34 cases); dielectric constant κ 3% low and 37% (76 cases); Tauc gap 13% low and 23% (31 cases, and 1 with no value). Over amorphous materials of all sorts, they were 1% high and 2% for 50 bond lengths, and 1% high and 13% for 53 coordination numbers. No formation energy or thermal conductivity was compared. Those cases had ε∞ from VASP's finite field at one k-point, so the index and κ with our DFT code's ε∞ haven't been compared with measurements.", "properties": {"density": {"bar": "met", "least_change_taken_as_resolved": "12%"}, "Young's modulus": {"bar": "missed, with an error in a change of 21% (23% among films), against a bar of 11% and 64% for predicting no change", "least_change_taken_as_resolved": "26%"}, "refractive index": {"bar": "missed, with an error in a change of 4.1% among films, against a bar of 3.5% and 19% for predicting no change", "least_change_taken_as_resolved": "7%"}, "dielectric constant κ": {"bar": "missed, with an error in a change of 37% (45% among films), against a bar of 15% and 90% for predicting no change", "least_change_taken_as_resolved": "57%"}, "mean bond length": {"bar": "missed, with an error in a change of 2.7% among films, against a bar of 2% and 22% for predicting no change", "least_change_taken_as_resolved": "4%"}, "mean coordination number": {"bar": "missed, with an error in a change of 13% (15% among films), against a bar of 10% and 69% for predicting no change", "least_change_taken_as_resolved": "17%"}}}, "atoms_in_the_cell": {"In": 14, "O": 61, "Sn": 14, "Zn": 12}, "density_g_per_cm3": 6.611, "youngs_modulus_gpa": 118.271, "mean_coordination": 5.425, "mean_bond_length_angstrom": 2.097, "formation_energy_ev_per_atom": -1.733, "static_dielectric_constant": 16.901, "refractive_index": 2.193, "bulk_modulus_gpa": 129.474, "shear_modulus_gpa": 43.877, "electronic_dielectric_constant": 4.483, "hse06_gap_between_levels_at_gamma_ev": 2.19, "failures": [], "structure_from_the_learned_potential": {"cubic_cell_side_angstrom": 10.816, "positions_angstrom": {"In": [[0.891, 5.993, 10.731], [6.665, 2.575, 8.46], [9.311, 8.26, 6.392], [4.081, 2.414, 5.47], [10.671, 9.222, 1.893], [0.975, 1.367, 0.387], [5.523, 7.754, 1.156], [3.023, 2.864, 2.311], [7.061, 6.598, 9.238], [2.784, 8.099, 8.611], [3.244, 0.424, 8.27], [4.823, 8.455, 5.954], [5.601, 10.69, 3.033], [2.735, 9.36, 0.933]], "O": [[5.924, 7.026, 7.403], [0.521, 4.856, 3.686], [9.723, 9.679, 7.918], [5.857, 10.008, 5.023], [6.593, 8.452, 10.183], [8.634, 6.489, 7.713], [8.478, 5.618, 10.38], [6.094, 2.341, 5.837], [0.362, 10.701, 5.092], [0.825, 7.276, 9.121], [5.772, 5.783, 10.724], [8.534, 0.265, 10.387], [7.267, 2.978, 10.593], [4.697, 2.073, 8.89], [0.379, 1.875, 7.369], [8.588, 9.456, 4.809], [8.747, 1.028, 6.199], [1.257, 7.56, 1.408], [0.256, 7.281, 6.332], [7.378, 1.124, 3.722], [9.489, 7.746, 2.85], [8.306, 3.298, 2.354], [7.05, 9.269, 2.166], [0.855, 10.11, 0.13], [2.703, 6.264, 4.363], [1.617, 10.024, 2.702], [5.327, 5.035, 5.689], [0.247, 4.546, 9.264], [8.739, 2.821, 8.246], [3.536, 7.523, 10.507], [3.03, 1.172, 1.078], [10.311, 5.204, 1.322], [5.62, 7.372, 4.272], [8.204, 4.109, 5.614], [9.503, 8.302, 0.189], [1.04, 2.243, 2.364], [2.855, 0.936, 6.228], [9.497, 0.259, 2.259], [6.167, 1.027, 1.278], [3.833, 1.103, 3.706], [4.233, 6.244, 2.012], [3.178, 4.954, 9.127], [0.355, 4.359, 6.641], [4.553, 3.455, 0.839], [10.003, 2.539, 0.502], [5.989, 4.222, 3.146], [2.078, 1.963, 9.455], [9.841, 2.482, 4.356], [3.267, 6.9, 6.971], [1.648, 9.854, 8.278], [6.26, 4.628, 8.074], [8.145, 6.901, 5.191], [3.394, 3.839, 4.07], [2.158, 4.763, 1.087], [4.415, 9.259, 2.045], [7.173, 6.589, 2.11], [4.192, 10.486, 10.13], [3.025, 3.827, 6.794], [4.359, 9.394, 7.772], [6.766, 0.382, 8.071], [2.965, 9.041, 5.158]], "Sn": [[4.61, 5.62, 3.861], [9.707, 2.866, 6.426], [2.299, 10.72, 4.429], [7.225, 3.057, 4.177], [8.196, 1.594, 1.027], [8.954, 6.628, 1.228], [3.849, 5.36, 0.19], [7.568, 8.024, 3.662], [4.352, 5.297, 7.496], [9.341, 0.456, 4.283], [10.376, 3.549, 2.563], [7.196, 5.681, 6.421], [1.529, 3.393, 8.185], [4.661, 1.543, 0.014]], "Zn": [[6.52, 4.305, 1.136], [1.874, 7.565, 5.536], [1.585, 6.196, 2.723], [9.239, 3.833, 9.937], [0.443, 10.763, 7.051], [5.761, 9.8, 9.051], [1.714, 4.647, 5.161], [10.791, 9.055, 9.474], [8.68, 0.423, 8.428], [6.79, 0.443, 6.085], [10.656, 6.022, 7.775], [7.935, 9.48, 0.387]]}}, "structure_relaxed_by_dft": {"cubic_cell_side_angstrom": 10.811, "positions_angstrom": {"In": [[0.901, 5.987, 10.724], [6.656, 2.581, 8.453], [9.305, 8.246, 6.385], [4.07, 2.422, 5.469], [10.664, 9.22, 1.888], [0.969, 1.366, 0.391], [5.52, 7.756, 1.146], [3.024, 2.868, 2.311], [7.066, 6.595, 9.226], [2.789, 8.097, 8.615], [3.246, 0.425, 8.266], [4.825, 8.447, 5.955], [5.596, 10.681, 3.032], [2.736, 9.36, 0.933]], "O": [[5.946, 7.046, 7.386], [0.498, 4.871, 3.702], [9.714, 9.662, 7.908], [5.862, 9.988, 5.016], [6.596, 8.446, 10.17], [8.64, 6.474, 7.701], [8.479, 5.613, 10.367], [6.081, 2.336, 5.847], [0.36, 10.694, 5.087], [0.834, 7.269, 9.115], [5.777, 5.783, 10.703], [8.538, 0.274, 10.369], [7.261, 2.981, 10.586], [4.684, 2.081, 8.885], [0.358, 1.863, 7.381], [8.583, 9.441, 4.803], [8.736, 1.023, 6.203], [1.25, 7.559, 1.405], [0.25, 7.267, 6.321], [7.367, 1.117, 3.73], [9.48, 7.748, 2.84], [8.301, 3.299, 2.369], [7.044, 9.256, 2.158], [0.853, 10.105, 0.127], [2.699, 6.272, 4.359], [1.611, 10.028, 2.697], [5.318, 5.031, 5.688], [0.257, 4.534, 9.27], [8.726, 2.847, 8.23], [3.536, 7.525, 10.513], [3.027, 1.174, 1.075], [10.308, 5.198, 1.323], [5.629, 7.356, 4.274], [8.191, 4.096, 5.603], [9.5, 8.299, 0.179], [1.041, 2.252, 2.372], [2.835, 0.946, 6.224], [9.481, 0.261, 2.252], [6.172, 1.02, 1.278], [3.837, 1.111, 3.707], [4.251, 6.238, 2.007], [3.185, 4.957, 9.136], [0.353, 4.349, 6.638], [4.557, 3.454, 0.838], [10.001, 2.544, 0.501], [5.967, 4.212, 3.149], [2.07, 1.953, 9.451], [9.858, 2.467, 4.362], [3.274, 6.897, 6.97], [1.653, 9.847, 8.276], [6.25, 4.632, 8.071], [8.156, 6.873, 5.167], [3.375, 3.845, 4.076], [2.162, 4.764, 1.097], [4.407, 9.249, 2.058], [7.176, 6.565, 2.101], [4.197, 10.478, 10.132], [3.021, 3.821, 6.803], [4.36, 9.399, 7.766], [6.762, 0.396, 8.079], [2.971, 9.044, 5.151]], "Sn": [[4.595, 5.622, 3.861], [9.7, 2.865, 6.418], [2.295, 10.722, 4.425], [7.197, 3.046, 4.179], [8.198, 1.601, 1.019], [8.957, 6.626, 1.217], [3.86, 5.351, 0.197], [7.562, 8.01, 3.657], [4.345, 5.29, 7.496], [9.334, 0.447, 4.284], [10.37, 3.552, 2.577], [7.194, 5.678, 6.408], [1.519, 3.378, 8.18], [4.664, 1.543, 0.017]], "Zn": [[6.534, 4.323, 1.14], [1.871, 7.575, 5.541], [1.568, 6.207, 2.732], [9.234, 3.833, 9.926], [0.447, 10.744, 7.048], [5.766, 9.798, 9.048], [1.707, 4.659, 5.167], [10.786, 9.046, 9.465], [8.69, 0.431, 8.403], [6.774, 0.428, 6.095], [10.654, 6.012, 7.782], [7.934, 9.484, 0.376]]}}, "run_times": ["r²SCAN response to a field in our DFT code, 4 runs (98 to 103 atoms): 31 to 34 s each on one H100."]}